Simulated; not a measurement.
{"formula": "BaWS4", "space_group": "P2_1/c", "property": "relaxed structure and formation energy", "method": {"name": "r²SCAN+rVV10", "program": "dft"}, "notes": ["A learned potential took the relaxation's first steps, and DFT finished it. No distortion of lower symmetry was looked for, except any that an order of spins or orbitals brings, so the crystal may be unstable against one.", "The values with spin–orbit coupling rest on a further run, with no atom moved. All the others leave it out.", "The hull is built from a list of measured and predicted phases of these elements, in the same method. Most of those were relaxed by a learned potential and then loosely by DFT, which in a few left the potential's cell as it was.", "In our tests the cohesive energies of 22 transition metals missed by 0.4 eV per atom on average, and a compound carries its elements' errors in proportion.", "A label such as S1 counts that element's sites, in the structure's order.", "The formation energy is relative to bcc Ba, bcc W and orthorhombic S₈.", "Our list of phases has no other structure of this formula, so none was compared.", "The gap in r²SCAN+rVV10 is typically 20 to 30% too narrow, by our tests."], "structure": {"cell": {"a": 8.153, "b": 9.485, "c": 10.87, "beta": 126.65}, "sites": [["Ba", "4e", 0.1417, 0.1772, 0.2573], ["W", "4e", 0.3239, 0.6787, 0.2045], ["S", "4e", 0.1069, 0.6442, 0.6227], ["S", "4e", 0.2353, 0.5128, 0.2952], ["S", "4e", 0.331, 0.6058, 0.0177], ["S", "4e", 0.37, 0.2513, 0.1126]], "relaxed_in": "r²SCAN+rVV10", "before_relaxation": {"source": "a calculated one from the Alexandria database", "space_group": "P2_1/c", "cell": {"a": 8.218, "b": 9.74, "c": 10.979, "beta": 124.98}, "sites": [["Ba", "4e", 0.1662, 0.1701, 0.27], ["W", "4e", 0.3101, 0.6737, 0.1988], ["S", "4e", 0.0928, 0.6546, 0.6151], ["S", "4e", 0.2124, 0.5102, 0.2827], ["S", "4e", 0.3347, 0.5999, 0.0214], ["S", "4e", 0.3928, 0.2455, 0.1205]]}}, "values": {"formation_energy_eV_per_atom": -1.256, "energy_above_hull_meV_per_atom": 51, "cohesive_energy_eV_per_atom": 5.08, "band_gap_eV": 2.01, "gap_is_direct": true, "least_direct_gap_eV": 2.01, "density_g_per_cm3": 4.43, "volume_Å3_per_atom": 28.1, "magnetic_order": "none", "formation_energy_with_spin_orbit_eV_per_atom": -1.247, "band_gap_with_spin_orbit_eV": 2.0, "least_direct_gap_with_spin_orbit_eV": 2.0, "dimensions_of_bonding": 3, "is_polar": false, "nearest_neighbours_Å": {"W–S": 2.18, "Ba–S": 3.15}, "neighbours": {"Ba": "10 S at 3.15 to 3.78 Å", "W": "4 S (2 at 2.18, 1 at 2.20 and 1 at 2.21 Å) [WS₄ tetrahedron]", "S1": "1 W at 2.21 Å and 3 Ba (1 at 3.32, 1 at 3.36 and 1 at 3.44 Å)", "S2": "1 W at 2.20 Å and 2 Ba at 3.18 and 3.24 Å", "S3": "1 W at 2.18 Å and 3 Ba (2 at 3.52 and 1 at 3.78 Å)", "S4": "1 W at 2.18 Å and 2 Ba at 3.15 and 3.20 Å"}, "lowest_mixture_of_other_formulas": [{"formula": "WS2", "space_group": "P6_3/mmc", "share_of_atoms": 0.5, "formation_energy_eV_per_atom": -0.916, "structure_is_from": "the Materials Project"}, {"formula": "BaS3", "space_group": "P-42_1m", "share_of_atoms": 0.333, "formation_energy_eV_per_atom": -1.321, "structure_is_from": "the Materials Project"}, {"formula": "BaS", "space_group": "Fm-3m", "share_of_atoms": 0.167, "formation_energy_eV_per_atom": -2.448, "structure_is_from": "the Materials Project"}], "energy_above_that_mixture_meV_per_atom": 51}, "notes_on_the_results": {"notes": ["Through its 10 S, Ba shares faces with 2 Ba, edges with 4 Ba and 3 W, and corners with 2 Ba and 4 W. Through its 4 S, W shares edges with 3 Ba, and corners with 4 Ba.", "No moments survive from a start with parallel spins.", "The band gap is direct, at the zone-boundary point k = (0.5, 0, 0). Here k is in the reciprocal axes of the conventional cell."], "on_the_method": {"known_error": "On compounds with a large volume per atom in our tests, it missed measured formation enthalpies by 0.06 eV per atom and volumes by 1.7% on average. Its competing phases and elements may have used any of our builds. Put on one zero, their energies agreed within 0.13 meV per atom in nine of ten, but about one magnetic run in fifty ended in another state."}}, "run_times": {"relaxation_and_ground_state": ["The learned potential PET-MAD, first guess at the structure, which DFT may not use (24 atoms): 13 s on 4 vCPUs (AMD EPYC).", "r²SCAN+rVV10 single point, 2 runs (24 atoms): 13 s (16 k-points, spin-polarised) and 13 s (60 k-points) on 16 vCPUs (AMD EPYC).", "r²SCAN+rVV10 single point (24 atoms, 12 k-points): 16 s on 4 vCPUs (AMD EPYC).", "r²SCAN+rVV10 relaxation (24 atoms, 16 k-points, 7 steps): 17 s on 16 vCPUs (AMD EPYC).", "r²SCAN+rVV10 single point with band energies, 2 runs (24 atoms, 16 k-points): 14 s (bands at 28 k-points) and 22 s (bands at 68 k-points) on 16 vCPUs (AMD EPYC).", "r²SCAN+rVV10+SOC single point with band energies (24 atoms, 12 k-points, bands at 10 k-points): 18 s on 16 vCPUs (AMD EPYC).", "Together these used 28 vCPU-minutes."]}}